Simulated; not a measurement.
{"material": "amorphous SiO₂/largely crystalline HfO₂ with an oxide layer of 50% Ge and 50% La, at 3.6×10¹⁴ cations/cm²", "family": "thinner and thicker dipole layers between amorphous silica and largely crystalline hafnia", "design": {"dopant": "La", "codopant": "Ge", "share": 50, "cations": 4}, "added_cations_1e14_per_cm2": {"Ge": 1.81, "La": 1.81}, "method": "Learned potentials made this structure. NEP89 quenched the two films, and PET-MAD relaxed them, and then, with every mass set to 25 u, melted the middle of the stack at 5000 K, held it at 3200 K for 4.5 ps, cooled it to 1400 K in 9 ps and then to 100 K, and relaxed it. r²SCAN at 500 eV (PAW, Γ point, dipole correction) then relaxed it for up to 12 steps, towards 0.12 eV/Å. Atoms tagged 0 stayed where the potentials put them, and those tagged 2 moved as one body. The undoped stacks' and crystalline oxides' values were calculated beforehand in the DFT code, with the same PAW files. A threshold shift is the vacuum step of a blank, which is the same stack with a layer of HfO₂, less this stack's. The blank's layer has as many cations as this one. What HSE06 adds to the blank is taken from a blank with eight. No cell was tested for whether bonds still join the silica to the hafnia.", "check_against_measurements": "At this dose the method failed its check. With La, Al and Y, mean shifts from the blank were 0.165 V off, where predicting no shift gives 0.166, though the three came out in the measured order. From the stack with no layer, which wasn't the check's zero, they were 0.05 V off. The measured values were interpolated or scaled from other doses, and the other elements and quantities are unchecked at this one. No measured shift was compared for Ge. Measured with La alone, in other stacks: −55 mV for each 10¹⁴/cm² (Suarez-Segovia et al., IEEE Electron Device Letters), and −0.35 V from a cap of unknown dose (Sato et al., VLSI Symposium 2008).", "limits": "There is no silicon channel, gate metal or fixed charge, and the layer was put at the interface by hand. The potentials have no explicit long-range electrostatics. PET-MAD's energies favour large dipoles more than r²SCAN's do, so it probably exaggerates differences between layers. The slab's free faces can set its gap. The melt's height is fixed by an assumed volume for each oxide, which the added thickness mostly repeats.", "note": "This is one small glass. Its step scatters from glass to glass by 0.6 to 1.2 V, depending on the layer, so only the mean of many is a prediction. A state's shares are as the DFT code divides it among the atoms, and another division would give other shares.", "zero_of_the_shifts": "The blank only adds HfO₂ to HfO₂, which should shift nothing, yet its vacuum step lies 0.21 ± 0.05 V from that of the stack with no layer, for an unknown cause. So the zero of these shifts is unsure by about that much, and those from the blank were mostly more negative than the measured ones.", "threshold_shift_of_all_cells_V": {"mean": -0.225, "standard_error": 0.069, "cells": 127, "mean_from_the_stack_with_no_layer": -0.007}, "r2SCAN": {"vacuum_step_hafnia_less_silica_eV": -1.126, "slab_gap_eV": 4.441, "highest_filled_state_shares": {"Si": 0.01, "O": 0.94, "Hf": 0.05, "Ge": 0.0, "La": 0.0}, "lowest_empty_state_shares": {"Si": 0.0, "O": 0.41, "Hf": 0.57, "Ge": 0.01, "La": 0.0}, "threshold_shift_V": -0.847, "largest_force_left_eV_per_angstrom": 0.109, "dopants": {"Ge": {"effective_coordination_number": 3.97, "oxygen_bond_angstrom": 1.75, "share_of_its_oxygens_on_Si": 0.5, "share_of_its_oxygens_on_Hf": 0.5}, "La": {"effective_coordination_number": 3.64, "oxygen_bond_angstrom": 2.28, "share_of_its_oxygens_on_Si": 0.57, "share_of_its_oxygens_on_Hf": 0.43}}, "Si_O_Si_bridges": 42, "oxygens_on_one_Si": 12, "O_O_bonds": 0}, "structure_from_the_learned_potentials": {"cell_angstrom": [10.5, 10.5, 28.0], "elements": "Si O O O O O Si Si Si O O Si O O O O Si O Si O O Si Si O O O Si O O Si O O Si Si O Si O Si O O Si Si Si O O O O O Si O O O O O O O O O Si O O O Si O Si O Si O O O Si O Hf Hf Hf O O O O O O O O O O O O Hf Hf Hf O O Hf Hf Hf O Hf Hf O Hf Hf O O O O O Hf O O O Hf Hf O Hf O O O Hf O Hf O O O O O O O O Hf O O O O O O Hf Hf Hf O Hf O O O O Ge O O O Ge La O O O La O", "tags": "11100010111010010101100000010100011110001100100101010010101101101001010122221122211221111112112221212121112211112111221221111222221221212221112211111111111", "positions_angstrom": [[9.22, 8.697, 12.701], [9.032, 5.347, 9.906], [4.165, 10.312, 9.536], [1.648, 9.165, 5.643], [3.771, 7.743, 5.265], [7.476, 1.032, 5.906], [2.524, 2.182, 12.227], [8.667, 5.42, 8.319], [5.996, 7.094, 13.387], [1.468, 0.982, 12.094], [5.752, 3.733, 11.22], [5.131, 8.196, 6.052], [0.315, 9.177, 12.567], [7.151, 5.95, 8.199], [3.136, 3.356, 7.208], [6.679, 8.473, 12.843], [9.757, 3.975, 6.297], [0.675, 7.597, 16.714], [4.71, 3.02, 7.18], [3.585, 2.277, 10.95], [1.921, 4.346, 9.347], [0.182, 9.459, 6.259], [2.316, 7.725, 5.961], [6.136, 0.165, 7.928], [9.752, 8.157, 5.922], [8.655, 4.036, 7.485], [6.038, 0.501, 6.368], [2.0, 9.375, 10.612], [9.465, 2.635, 5.492], [9.682, 5.976, 11.274], [4.958, 1.707, 6.242], [1.26, 6.576, 5.542], [10.224, 6.617, 6.107], [3.586, 9.189, 10.57], [3.228, 2.052, 13.617], [5.056, 2.59, 10.319], [4.612, 7.478, 14.075], [5.891, 5.716, 7.21], [1.317, 1.88, 8.51], [0.708, 3.971, 7.014], [5.773, 0.034, 9.466], [4.974, 4.853, 12.174], [0.189, 0.71, 8.669], [9.818, 6.382, 7.678], [6.194, 0.654, 12.882], [0.458, 9.828, 7.835], [9.933, 0.17, 5.543], [6.163, 1.394, 10.327], [9.016, 1.282, 6.259], [0.821, 6.145, 11.109], [6.062, 6.858, 6.036], [10.375, 0.329, 10.231], [9.345, 1.273, 7.88], [4.539, 5.926, 8.102], [3.745, 7.698, 9.934], [2.402, 7.455, 7.571], [8.543, 10.069, 12.238], [9.585, 5.311, 5.368], [0.876, 10.174, 11.41], [4.909, 4.342, 13.672], [4.741, 8.423, 7.623], [3.793, 7.075, 16.505], [7.764, 7.781, 15.244], [5.104, 2.772, 8.725], [6.013, 9.735, 12.094], [5.697, 9.625, 5.546], [1.774, 3.389, 8.079], [9.083, 7.427, 11.672], [5.662, 4.224, 6.61], [8.361, 7.362, 16.735], [3.788, 7.325, 8.378], [6.48, 9.504, 10.49], [4.349, 4.482, 22.295], [7.85, 9.734, 22.313], [6.099, 1.817, 21.198], [7.849, 0.702, 20.921], [2.472, 7.492, 19.142], [5.668, 1.623, 18.802], [6.101, 8.44, 22.683], [4.35, 3.229, 20.71], [7.853, 8.484, 20.728], [0.381, 2.166, 16.928], [5.894, 6.17, 12.07], [6.097, 5.629, 22.728], [6.096, 0.383, 22.734], [9.486, 2.44, 13.751], [9.42, 4.504, 18.375], [2.927, 5.15, 16.22], [4.314, 7.241, 18.477], [4.477, 8.822, 15.575], [1.287, 4.905, 17.417], [4.349, 0.701, 20.913], [10.437, 4.129, 14.013], [9.403, 0.856, 17.202], [4.349, 9.736, 22.31], [0.849, 0.703, 20.914], [0.849, 4.483, 22.301], [0.768, 3.192, 18.497], [4.352, 8.481, 20.727], [7.876, 3.284, 18.548], [7.848, 4.482, 22.299], [7.099, 6.519, 14.449], [2.599, 0.386, 22.731], [1.504, 3.511, 12.082], [4.646, 9.175, 17.779], [3.996, 3.476, 16.477], [2.601, 7.072, 21.208], [9.596, 3.19, 22.674], [3.748, 5.287, 18.3], [6.569, 8.803, 15.562], [4.39, 3.42, 18.501], [0.818, 8.588, 18.598], [9.602, 8.442, 22.684], [9.983, 5.951, 17.094], [6.269, 7.282, 19.062], [9.514, 5.07, 15.448], [7.85, 5.957, 20.915], [9.598, 1.82, 21.202], [9.609, 9.708, 18.528], [9.601, 7.073, 21.209], [2.601, 5.63, 22.728], [2.782, 9.513, 14.842], [1.512, 9.943, 17.361], [9.685, 7.19, 19.003], [9.57, 1.989, 19.12], [2.6, 3.19, 22.666], [0.845, 3.23, 20.717], [9.6, 0.385, 22.735], [2.599, 1.819, 21.197], [7.849, 3.23, 20.713], [7.285, 10.123, 17.923], [9.599, 5.63, 22.729], [0.851, 5.955, 20.914], [7.888, 2.147, 16.948], [0.85, 8.48, 20.727], [7.979, 8.369, 18.581], [0.849, 9.737, 22.309], [6.1, 7.072, 21.207], [6.098, 3.188, 22.668], [0.997, 9.301, 15.593], [9.92, 10.437, 15.548], [5.046, 0.486, 16.13], [4.351, 5.955, 20.91], [2.599, 8.442, 22.681], [5.644, 0.186, 17.736], [4.373, 9.428, 11.962], [9.478, 4.901, 12.448], [1.757, 4.787, 14.694], [1.964, 4.849, 11.009], [5.144, 2.248, 14.63], [3.578, 5.24, 11.424], [2.588, 2.429, 19.009], [6.208, 4.243, 18.557], [8.288, 1.715, 12.12], [9.056, 8.228, 14.278]]}, "structure_after_r2SCAN": {"cell_angstrom": [10.5, 10.5, 28.0], "elements": "Si O O O O O Si Si Si O O Si O O O O Si O Si O O Si Si O O O Si O O Si O O Si Si O Si O Si O O Si Si Si O O O O O Si O O O O O O O O O Si O O O Si O Si O Si O O O Si O Hf Hf Hf O O O O O O O O O O O O Hf Hf Hf O O Hf Hf Hf O Hf Hf O Hf Hf O O O O O Hf O O O Hf Hf O Hf O O O Hf O Hf O O O O O O O O Hf O O O O O O Hf Hf Hf O Hf O O O O Ge O O O Ge La O O O La O", "tags": "11100010111010010101100000010100011110001100100101010010101101101001010122221122211221111112112221212121112211112111221221111222221221212221112211111111111", "positions_angstrom": [[9.156, 8.611, 12.658], [9.042, 5.287, 9.887], [4.112, 10.239, 9.498], [1.648, 9.165, 5.643], [3.771, 7.743, 5.265], [7.476, 1.032, 5.906], [2.505, 2.112, 12.199], [8.667, 5.42, 8.319], [5.953, 6.99, 13.298], [1.469, 0.888, 12.145], [5.687, 3.62, 11.238], [5.131, 8.196, 6.052], [0.241, 9.123, 12.554], [7.151, 5.95, 8.199], [3.136, 3.356, 7.208], [6.648, 8.371, 12.78], [9.757, 3.975, 6.297], [0.54, 7.384, 16.651], [4.71, 3.02, 7.18], [3.487, 2.215, 10.859], [1.911, 4.341, 9.349], [0.182, 9.459, 6.259], [2.316, 7.725, 5.961], [6.136, 0.165, 7.928], [9.752, 8.157, 5.922], [8.655, 4.036, 7.485], [6.038, 0.501, 6.368], [1.962, 9.315, 10.629], [9.465, 2.635, 5.492], [9.661, 5.906, 11.268], [4.958, 1.707, 6.242], [1.26, 6.576, 5.542], [10.224, 6.617, 6.107], [3.549, 9.141, 10.574], [3.317, 2.006, 13.53], [4.984, 2.522, 10.302], [4.55, 7.364, 13.953], [5.891, 5.716, 7.21], [1.317, 1.88, 8.51], [0.708, 3.971, 7.014], [5.718, -0.035, 9.444], [4.946, 4.762, 12.185], [0.189, 0.71, 8.669], [9.818, 6.382, 7.678], [6.196, 0.573, 12.867], [0.458, 9.828, 7.835], [9.933, 0.17, 5.543], [6.068, 1.313, 10.327], [9.016, 1.282, 6.259], [0.799, 6.075, 11.148], [6.062, 6.858, 6.036], [10.374, 0.328, 10.232], [9.345, 1.273, 7.88], [4.539, 5.926, 8.102], [3.725, 7.652, 9.94], [2.402, 7.455, 7.571], [8.462, 9.958, 12.155], [9.585, 5.311, 5.368], [0.842, 10.122, 11.422], [4.938, 4.283, 13.694], [4.741, 8.423, 7.623], [3.693, 6.874, 16.414], [7.687, 7.629, 15.176], [5.104, 2.772, 8.725], [6.019, 9.665, 12.06], [5.697, 9.625, 5.546], [1.774, 3.389, 8.079], [9.052, 7.356, 11.616], [5.662, 4.224, 6.61], [8.256, 7.167, 16.656], [3.788, 7.325, 8.378], [6.446, 9.43, 10.44], [4.159, 4.232, 22.22], [7.659, 9.484, 22.238], [5.909, 1.567, 21.123], [7.659, 0.452, 20.845], [2.294, 7.25, 19.066], [5.484, 1.4, 18.734], [5.911, 8.19, 22.607], [4.16, 2.979, 20.635], [7.663, 8.234, 20.652], [0.2, 1.931, 16.863], [5.874, 6.062, 11.987], [5.907, 5.379, 22.652], [5.906, 0.133, 22.659], [9.463, 2.289, 13.659], [9.24, 4.276, 18.293], [2.808, 4.966, 16.178], [4.146, 7.05, 18.404], [4.358, 8.636, 15.485], [1.136, 4.674, 17.353], [4.159, 0.451, 20.838], [10.346, 3.999, 13.966], [9.203, 0.633, 17.148], [4.159, 9.486, 22.235], [0.659, 0.453, 20.838], [0.659, 4.233, 22.225], [0.588, 2.965, 18.415], [4.162, 8.231, 20.651], [7.696, 3.063, 18.48], [7.658, 4.232, 22.223], [7.036, 6.381, 14.358], [2.409, 0.136, 22.656], [1.45, 3.414, 12.06], [4.479, 8.983, 17.705], [3.859, 3.274, 16.414], [2.411, 6.822, 21.132], [9.406, 2.94, 22.598], [3.59, 5.081, 18.227], [6.478, 8.63, 15.507], [4.208, 3.205, 18.444], [0.652, 8.359, 18.538], [9.412, 8.192, 22.608], [9.852, 5.728, 17.038], [6.093, 7.057, 18.981], [9.354, 4.853, 15.399], [7.66, 5.707, 20.84], [9.408, 1.57, 21.127], [9.431, 9.462, 18.449], [9.411, 6.823, 21.133], [2.411, 5.38, 22.653], [2.635, 9.279, 14.805], [1.371, 9.727, 17.34], [9.512, 6.949, 18.932], [9.37, 1.752, 19.041], [2.41, 2.94, 22.59], [0.655, 2.98, 20.641], [9.41, 0.135, 22.66], [2.409, 1.569, 21.121], [7.659, 2.98, 20.638], [7.112, 9.913, 17.893], [9.409, 5.38, 22.653], [0.661, 5.705, 20.839], [7.693, 1.943, 16.855], [0.66, 8.23, 20.651], [7.807, 8.139, 18.503], [0.659, 9.487, 22.234], [5.91, 6.822, 21.131], [5.908, 2.938, 22.592], [0.856, 9.11, 15.569], [9.751, 10.216, 15.518], [4.921, 0.282, 16.027], [4.161, 5.705, 20.834], [2.409, 8.192, 22.605], [5.48, -0.021, 17.652], [4.368, 9.4, 11.939], [9.413, 4.817, 12.419], [1.635, 4.653, 14.65], [1.933, 4.777, 11.029], [5.189, 2.174, 14.666], [3.535, 5.158, 11.475], [2.407, 2.21, 18.934], [6.031, 4.014, 18.508], [8.248, 1.626, 12.024], [8.986, 8.088, 14.217]]}, "run_times": ["melt and quench of 2 cells with the learned potential PET-MAD, 64 runs (155 atoms): 2,180 to 5,433 s each on 4 vCPUs (AMD EPYC, Intel Xeon).", "r²SCAN relaxation, 128 runs (155 atoms): 104 to 811 s each on 16 vCPUs (AMD EPYC, Intel Xeon).", "HSE06 single point, 4 runs (155 atoms): 494 to 588 s each on 16 vCPUs (AMD EPYC)."]}